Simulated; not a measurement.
{"formula": "K2PtTe3O12", "space_group": "R-3m", "property": "electric field gradients and quadrupole couplings", "method": {"name": "r²SCAN", "program": "dft", "known_error": "In our tests on 74 crystals, 83 quadrupole couplings of various elements lay typically 10% from the measured ones, and within 25% four times in five, though small ones can be far off."}, "notes": ["The gradients are for atoms at rest. Vzz is the tensor's principal value of largest size. A coupling is the size of eQVzz/h, for the isotope's tabulated quadrupole moment Q (Stone, IAEA, INDC(NDS)-0833, 2021). A site's number counts its element's sites in the structure's order.", "Spin–orbit coupling is left out, which can move the gradients at and beside Pt and Te. In our tests it moved some heavy elements' by next to nothing, and Bi's in Bi₂Se₃ by over half.", "The remaining notes are on the crystal's structure and ground state.", "In our tests on compounds of Rh, Ir, Pd, Pt or Au with oxygen or a halogen, the gap in r²SCAN was typically 30 to 50% narrower than HSE06's, which may itself be too wide.", "With spin–orbit coupling a gap in r²SCAN is usually too narrow, so it needn't be nearer the real one than the gap without."], "caution": "Some of these results are doubtful; see the notes after them.", "values": {"sites": {"K": {"Vzz_1e21_V_per_m2": 0.47, "asymmetry": 0.0, "Vzz_axis": "along c", "isotope": "39K", "quadrupole_coupling_size_MHz": 0.681, "highest_NQR_line_MHz": 0.341}, "Pt": {"Vzz_1e21_V_per_m2": null}, "Te": {"Vzz_1e21_V_per_m2": -17.7, "asymmetry": 0.09}, "O1": {"Vzz_1e21_V_per_m2": 14.2, "asymmetry": 0.55, "isotope": "17O", "quadrupole_coupling_size_MHz": 8.77, "highest_NQR_line_MHz": 2.5}, "O2": {"Vzz_1e21_V_per_m2": 15.0, "asymmetry": 0.92, "isotope": "17O", "quadrupole_coupling_size_MHz": 9.31, "highest_NQR_line_MHz": 2.49}}}, "structure": {"cell": {"a": 7.224, "c": 16.973}, "sites": [["K", "6c", 0, 0, 0.3719], ["Pt", "3a", 0, 0, 0], ["Te", "9d", 0.5, 0, 0.5], ["O", "18h", 0.1311, 0.8689, 0.1889], ["O", "18h", 0.1395, 0.8605, 0.9428]], "relaxed_in": "r²SCAN", "starting_structure": "a guess, made by putting other elements into another crystal's structure, and relaxing or resizing it with learned potentials"}, "ground_state": {"method": "r²SCAN", "program": "dft", "energy_above_hull_meV_per_atom": 0, "magnetic_order": "none"}, "notes_on_the_results": {"notes": ["In 10²¹ V/m², Vzz comes out as +9.38 (asymmetry 0.00) at Pt. That isn't given as a value, since it's what is left of large parts that cancel, on which our codes have disagreed.", "Where the asymmetry is near 1, Vzz's sign and axis say little."]}, "run_times": {"this_property": ["r²SCAN single point with electric field gradients (18 atoms, 175 k-points): 35 s on 4 vCPUs (Intel Xeon)."]}}